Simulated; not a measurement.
{"formula": "Cs4OBr2", "space_group": "I4/mmm", "property": "Bader charges", "method": {"name": "r²SCAN+rVV10, with Bader's analysis of the density", "program": "our DFT code", "known_error": "In our tests on over 100 crystals, our DFT code's and VASP's mean charges of an element differed by 0.01 e in the median, and by about 0.3 e at most, in perchlorates, where our DFT code's match a calculation with all the electrons."}, "notes": ["A Bader charge is not an oxidation state: in a salt it's usually smaller, and in an alloy it also counts how the atoms share the space.", "Our own script averages the atoms' charges, and gives any maximum of the density on a bond between two like atoms of a non-metal or metalloid to those atoms."], "caution": "The crystal's structure or ground state is in some doubt; see the notes after the results.", "structure": {"cell": {"a": 5.692, "c": 17.939}, "sites": [["Cs", "4c", 0, 0.5, 0], ["Cs", "4e", 0, 0, 0.1545], ["O", "2a", 0, 0, 0], ["Br", "4e", 0, 0, 0.3612]], "relaxed_in": "r²SCAN+rVV10", "starting_structure": "a calculated one, made by putting other elements into a structure from the Materials Project or the Crystallography Open Database and relaxing it with the learned potential PET-OMat"}, "values": {"mean_charges_e": {"Cs": 0.79, "O": -1.48, "Br": -0.85}, "mean_basin_volumes_Å3": {"Cs": 38.7, "O": 18.0, "Br": 49.1}}, "ground_state": {"method": "r²SCAN+rVV10", "program": "our DFT code", "energy_above_hull_meV_per_atom": 54, "magnetic_order": "none"}, "notes_on_the_results": {"notes": ["The basins leave out 7% of the cell, where the density is under 0.001 electrons per bohr³.", "The remaining notes are on the crystal's structure and ground state.", "At its size, the gap in r²SCAN+rVV10 is typically 20 to 40% too narrow, by our tests, and can be under half the real one."]}, "run_times": {"this_property": ["Our DFT code, r²SCAN+rVV10 single point with Bader charges (7 atoms, 147 k-points): 25 s on 4 vCPUs (Intel Xeon)."]}}